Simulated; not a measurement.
{"formula": "TlBiTe2", "space_group": "R-3m", "property": "surface energy and band edges", "of": {"face": "(1 0 -1 1)", "termination": "half a plane of Bi, with Te at 1.00 Å beneath it as cut"}, "method": {"name": "r²SCAN+rVV10 on a slab, with HSE06 for the band edges that are marked so", "program": "dft", "known_error": "In our tests on ten faces, ionisation energies were on average 0.4 eV off in HSE06 and 0.8 in r²SCAN, and up to 1.1 and 1.7 too low (MgO), and seven faces' affinities 0.3 and 0.4 eV off on average, and up to 0.9 and 1.2; the surface energy is untested."}, "notes": ["The cut leaves half of one plane on each side, and a face that ends in a whole plane can have very different values.", "The cut breaks 8.4 Bi–Te (3.15 Å) and 5.6 Tl–Te (3.38 Å) bonds per nm², for the two new faces together.", "The slab is bare and stoichiometric. A learned potential (PET-OMat) chose its cut and starting positions, from which r²SCAN+rVV10 relaxed it, with its middle held. A reconstruction may have been missed.", "The remaining notes are on the crystal's structure and ground state.", "Without spin–orbit coupling, the gap in r²SCAN+rVV10 of a compound of Pb, Bi or Po can be far wider than the real one, as it is in PbTe and Bi₂Te₃.", "With spin–orbit coupling a gap in r²SCAN+rVV10 is usually too narrow, so it needn't be nearer the real one than the gap without."], "caution": "Some of these results are doubtful; see the notes after them.", "structure": {"cell": {"a": 4.522, "c": 23.504}, "sites": [["Tl", "3a", 0, 0, 0], ["Bi", "3b", 0, 0, 0.5], ["Te", "6c", 0, 0, 0.242]], "relaxed_in": "r²SCAN+rVV10", "starting_structure": "a calculated one from the Materials Project", "slab": {"atoms": 48, "thickness_A": 23.2, "surface_cell": {"a": 8.26, "b": 9.04, "gamma": 74.1}}}, "values": {"surface_energy_J_per_m2": 0.44, "ionisation_energy_eV": 4.41, "electron_affinity_eV": 3.86, "ionisation_energy_hse06_eV": 4.45, "electron_affinity_hse06_eV": 3.79, "gap_at_face_eV": 0.55, "tensile_surface_stress_averaged_over_directions_N_per_m": 0.1, "outer_atoms_move_out_from_slab_middle_A": {"Bi": -0.44}}, "ground_state": {"method": "r²SCAN+rVV10", "program": "dft", "energy_above_hull_meV_per_atom": 0, "magnetic_order": "none"}, "notes_on_the_results": {"notes": ["The values leave out spin–orbit coupling, which takes the crystal's gap from 0.55 to 0.00 eV, and can move both band edges. If it inverts the bands, the real face may have states that cross the gap.", "Another cut of this face gives 0.43 J/m²."]}, "run_times": {"this_property": ["The learned potential PET-OMat, first guess at the structure, which DFT may not use (4 atoms): 11 s on 4 vCPUs (AMD EPYC).", "The learned potential PET-OMat, screening and relaxations of candidate slabs, 3 runs (at most 128 atoms): from 33 s (1 face) to 2.0 min (13 faces) on 16 vCPUs, summing to 3.2 min.", "r²SCAN+rVV10 relaxation in a fixed cell, 7 runs (cell with vacuum): from 21 s (24 atoms, 15 k-points, 4 steps) to 59 s (48 atoms, 9 k-points, 5 steps) on 16 vCPUs (AMD EPYC), summing to 4.2 min.", "r²SCAN+rVV10 relaxation in a fixed cell (16 atoms, 15 k-points, cell with vacuum, 6 steps): 47 s on 4 vCPUs (Intel Xeon 6975P-C).", "r²SCAN+rVV10 single point, 9 runs (cell with vacuum): from 13 s (20 atoms, 21 k-points) to 62 s (48 atoms, 16 k-points) on 16 vCPUs (AMD EPYC), summing to 4.6 min.", "r²SCAN+rVV10 single point, 6 runs: from 15 s (4 atoms, 231 k-points) to 2.7 min (16 atoms, 28 k-points, cell with vacuum) on 4 vCPUs, summing to 4.5 min.", "r²SCAN+rVV10 single point with band energies, 4 runs (cell with vacuum): from 27 s (28 atoms, 21 k-points, bands at 18 k-points) to 97 s (48 atoms, 16 k-points, bands at 17 k-points) on 16 vCPUs (AMD EPYC), summing to 4.1 min.", "r²SCAN+rVV10 single point with band energies, 2 runs (4 atoms, bands at 1 k-point): 6 s (108 k-points) and 7 s (196 k-points) on 4 vCPUs (AMD EPYC).", "HSE06 single point with band energies (4 atoms, 108 k-points, bands at 2 k-points): 9 s on 16 vCPUs (AMD EPYC).", "HSE06 single point, 4 runs (cell with vacuum): from 48 s (16 atoms, 12 k-points) to 79 s (32 atoms, 4 k-points) on 16 vCPUs (AMD EPYC), summing to 4.1 min.", "Together these used 5.8 vCPU-hours.", "These runs were for 4 cuts of its faces together."]}}